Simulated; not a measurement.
{"formula": "TaFe4Ni", "space_group": "F-43m", "property": "Bader charges", "method": {"name": "r²SCAN, with Bader's analysis of the density", "program": "our DFT code", "known_error": "In our tests on over 100 crystals, our DFT code's and VASP's mean charges of an element differed by 0.01 e in the median, and by about 0.3 e at most, in perchlorates, where our DFT code's match a calculation with all the electrons."}, "notes": ["A Bader charge is not an oxidation state: in a salt it's usually smaller, and in an alloy it also counts how the atoms share the space.", "Our own script averages the atoms' charges, and gives any maximum of the density on a bond between two like atoms of a non-metal or metalloid to those atoms.", "Electrons between the atoms, as in an electride, count as an atom's unless the density has a maximum there.", "The values leave out spin–orbit coupling.", "The remaining notes are on the crystal's structure and ground state.", "r²SCAN puts the magnetic metals Cr, Fe and Co too low in energy beside many of their compounds, so one that has been made can seem unstable, most of all where that element is among its competing phases.", "r²SCAN can give a metal moments that are too large, or that the real one lacks, and can choose the wrong order."], "structure": {"cell": {"a": 6.695}, "sites": [["Ta", "4a", 0, 0, 0], ["Fe", "16e", 0.6255, 0.6255, 0.6255], ["Ni", "4c", 0.25, 0.25, 0.25]], "relaxed_in": "r²SCAN", "starting_structure": "a calculated one from the Alexandria database"}, "values": {"mean_charges_e": {"Ta": 1.15, "Fe": -0.23, "Ni": -0.25}, "mean_basin_volumes_Å3": {"Ta": 14.4, "Fe": 11.9, "Ni": 13.2}}, "ground_state": {"method": "r²SCAN", "program": "our DFT code", "energy_above_hull_meV_per_atom": 130, "magnetic_order": "ferrimagnetic"}, "run_times": {"this_property": ["Our DFT code, r²SCAN single point with Bader charges (6 atoms, 11×11×11 k-mesh, spin-polarised): 52 s on 4 vCPUs (AMD EPYC)."]}}